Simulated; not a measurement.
{"formula": "Zn2P2O7", "space_group": "C2/m", "property": "point defect", "of": {"defect": "interstitial H"}, "method": {"name": "r²SCAN supercell at one k-point, searched from several starting structures in PBEsol, corrected for its size, and set against HSE06's band edges", "program": "VASP 6.6.1, with our DFT code for the band edges and the permittivity, and pydefect 0.10.1 for the correction", "known_error": "Hydrogen's levels were 0.07 eV from measured ones on average in eight semiconductors, though in wide gaps it came out deep where a shallow state is also seen; formation energies were 0.5 eV off for Schottky and Frenkel pairs, nearly all in halides, and a like calculation of neutral oxygen vacancies was 0.8 eV off."}, "notes": ["Charges from +1 to −1 were calculated, in a supercell of 88 atoms whose images lie 9.7 Å apart. There, at one k-point, VASP relaxed twelve defect structures with PBEsol, and then, with r²SCAN, the best at each charge that the defect held. A relaxation stops, often at its first step in the second functional, once it is predicted to gain under 4 meV more in the first or 8 meV in the second, and that gain is counted. One that runs out of steps may have up to 50 meV left. The size correction (after Kumagai and Oba) uses a static permittivity of 8 to 27 by axis.", "Only a few of its possible places were calculated, so a lower one may have been missed. Only the nearest neighbours are listed, so longer bonds may be left out. HSE06 often makes so wide a gap too narrow, by a few tenths of an eV or, in the widest, by over 2 eV, so levels may lie further from one edge or both than is given, and one just inside the true gap may be missed. The edges' error also passes into the formation energies of charged states, and of those with a shallow or localised carrier.", "The remaining notes are on the crystal's structure and ground state.", "A real form can lie above another if it is made at high pressure or temperature. DFT can also misrank two forms, as r²SCAN puts rutile above anatase, and hcp Co above bcc.", "The gap in r²SCAN is typically 20 to 30% too narrow, by our tests."], "caution": "Some of these results are doubtful; see the notes after them.", "values": {"host_band_gap_eV": 5.93, "stable_charges": [1, -1], "transition_levels": [{"charges": "+1/-1", "above_valence_band_eV": 3.93, "below_conduction_band_eV": 2.0}], "formation_energy_with_fermi_level_at_valence_band_top_eV": {"+1": -2.13, "-1": 5.73}, "formation_energy_with_fermi_level_in_mid_gap_eV": 0.84, "growth_for_these_energies": {"favours_the_defect": "most", "chemical_potentials_from_elements_at_0_K_eV": {"H": -0.71}, "in_equilibrium_with": ["H₂ gas at 1000 K and 1 bar"]}}, "structure": {"cell": {"a": 6.563, "b": 8.263, "c": 4.513, "beta": 104.86}, "sites": [["Zn", "4g", 0, 0.3094, 0], ["P", "4i", 0.2157, 0, 0.4071], ["O", "2c", 0, 0, 0.5], ["O", "4i", 0.382, 0, 0.7136], ["O", "8j", 0.2224, 0.153, 0.222]], "relaxed_in": "r²SCAN", "starting_structure": "a calculated one from the Materials Project"}, "ground_state": {"method": "r²SCAN", "program": "our DFT code", "energy_above_hull_meV_per_atom": 10, "magnetic_order": "none"}, "notes_on_the_results": {"notes": ["Aligned by the mean electrostatic potential, HSE06's valence-band top lies 0.95 eV below r²SCAN's, and its conduction-band bottom 0.44 eV above r²SCAN's, whose gap is 4.54 eV with the supercell's settings. Unless it is said below, a deep level stays put while those edges move, so its depth changes by that edge's shift.", "The level (+1/−1) takes more than one electron at once (negative U), and there the charge 0 lies 1.54 eV higher.", "At a charge of +1, it has 2 O at 1.16 to 1.25 Å. At a charge of −1, it has 1 P at 1.38 Å, and one O atom has moved 1.1 Å away from it.", "These further numbers aren't settled. The distortion that traps the electron costs 2.37 eV, so that its light would peak at 3.10 eV.", "With the Fermi level at the valence-band top, the formation energy is 3.34 eV at a charge of 0. By these runs that charge is never stable.", "H₂ is taken as no richer than at 1000 K and 1 bar, and all else is at 0 K. Steam and hydrogen's other gaseous compounds are counted only as solids at 0 K, so in a crystal that hydrogen reduces easily the true formation energy is higher. With the Fermi level less than 2.13 eV above the valence-band top, or less than 0.20 eV below the conduction-band bottom, its energy is below zero, so it would form until it had pushed the Fermi level back.", "The remaining notes are on the crystal's structure and ground state.", "The crystal lies 10 meV per atom above another structure of this formula, one from the Materials Project in space group Pbcm."]}, "run_times": {"this_property": ["Our DFT code, r²SCAN single point (11 atoms, 80 k-points): 6 s on 4 vCPUs (Intel Xeon).", "Our DFT code, HSE06 single point with band energies (11 atoms, 48 k-points, bands at 1 k-point): 12 s on 16 vCPUs (Intel Xeon).", "Our DFT code, r²SCAN single point with band energies (11 atoms, 192 k-points, bands at 4 k-points): 8 s on 4 vCPUs (Intel Xeon).", "Our DFT code, r²SCAN DFPT Γ-point phonons, permittivity and Born charges with their ground state (11 atoms, 80 k-points): 1.7 min on 16 vCPUs (Intel Xeon).", "pydefect, finite-size charge corrections, 15 runs: 2 to 4 s each on 4 vCPUs (Intel Xeon), summing to 39 s.", "Its runs, timed or not, include those on the perfect crystal, and any on an element, but not those behind its hull of competing phases."]}}